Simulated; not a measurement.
{"formula": "Hf2TaNi9", "space_group": "P4/mmm", "property": "orbital make-up of the electronic states", "method": {"name": "r²SCAN, with Löwdin's projections of the states", "program": "our DFT code", "known_error": "In our tests on 61 crystals, our DFT code and VASP agreed within 0.05 eV on a centre and 1 point on a share nine times in ten, but another choice of orbitals often changes a share by 10 to 60% of itself, and typically moves a centre by 0.1 eV, or by 0.3 for an early metal's d and 0.7 for a metal's p."}, "notes": ["Our DFT code projects the states on free atoms' orbitals, made orthogonal by Löwdin's method, and our own script averages over energy, so counts and shares are approximate.", "A shell's centre is the mean energy of the middle 80% of its filled states, over all its element's atoms, and its marks are the means around their 10% and 90% points. Its count includes its share of the bonds, so a formally empty shell has one too.", "Energies are from the Fermi level, and states are counted down to −12 eV, or −17 for Hf 5d and Ta 5d. A shell may have gaps between its marks, so its centre is a mean and needn't be a level. Weight in a distant band can pull a mark far out, and the centre too.", "Densities of states are of both spins, and are converged to about 5%, except beside narrow peaks and in dips. Those at the Fermi level are averaged over about 0.1 eV, so beside a steep edge they take in its tail.", "The rest of the states lies in shells that aren't named, such as most elements' outer s, or in no orbital, as between the atoms. Most metals' empty p shells aren't projected on, so their neighbours' counts and shares take in part of that weight.", "These states are calculated without spin–orbit coupling, which would split Hf 5d and Ta 5d."], "values": {"filled_shells": {"Hf 5d": {"electrons_per_atom": 3.2, "centre_eV": -4.11, "lower_mark_eV": -5.8, "upper_mark_eV": -2.1}, "Ta 5d": {"electrons_per_atom": 4.1, "centre_eV": -4.19, "lower_mark_eV": -5.9, "upper_mark_eV": -1.4}, "Ni 3d": {"electrons_per_atom": 8.8, "centre_eV": -2.96, "lower_mark_eV": -4.6, "upper_mark_eV": -1.7}}, "states_at_the_fermi_level_per_eV_per_atom": 0.87, "mean_states_per_eV_per_atom_in_ranges_from_the_fermi_level": {"−1.5 to 0 eV": 0.37, "−0.3 to 0 eV": 0.32, "0 to 0.3 eV": 1.92, "0 to 1.5 eV": 1.08}, "shares_at_the_fermi_level_percent": {"Ni 3d": 44, "Ta 5d": 23, "Hf 5d": 8, "the rest": 25}, "states_at_the_fermi_level_per_eV_per_atom_of_its_element": {"Hf 5d": 0.44, "Ta 5d": 2.37, "Ni 3d": 0.52}}, "structure": {"cell": {"a": 3.681, "c": 11.044}, "sites": [["Hf", "2g", 0, 0, 0.3323], ["Ta", "1a", 0, 0, 0], ["Ni", "1c", 0.5, 0.5, 0], ["Ni", "2e", 0, 0.5, 0.5], ["Ni", "2h", 0.5, 0.5, 0.3301], ["Ni", "4i", 0, 0.5, 0.1612]], "relaxed_in": "r²SCAN", "starting_structure": "a calculated one from the Alexandria database"}, "ground_state": {"method": "r²SCAN", "program": "our DFT code", "energy_above_hull_meV_per_atom": 85, "magnetic_order": "none"}, "notes_on_the_results": {"notes": ["Within 1.5 eV of the Fermi level the density of states, per eV and atom and averaged over about 0.1 eV, is highest (2.06) at +0.15 eV. It stays above half of that from +0.03 to +0.88 eV. Within 1.5 eV of the Fermi level it is lowest (0.032) at −0.55 eV."]}, "run_times": {"this_property": ["Our DFT code, r²SCAN single point with density of states (12 atoms, 400 k-points, 1,944-point k-mesh for the density of states): 45 s on 16 vCPUs (Intel Xeon)."]}}